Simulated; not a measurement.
{"step": "Zr(cyclo[CCHCHCHCH])(N(CH3)2)3* → Zr(N(CH3)2)3* + cyclo[CCHCHCHCH]*", "face": "ZrSi₂(021)", "about": "Part of a network of reactions for the thermal atomic layer deposition of ZrSi2 on itself. The slab was cut from the crystal at rev-vdW-DF2's lattice (a = 3.698, b = 14.789, c = 3.674 Å), and is 8.9 Å thick, with its lowest 56% of atoms held and Si outermost. In rev-vdW-DF2 it had the lowest surface energy, by only 2.8%, of 36 endings of 9 low-index faces that aren't polar, each in its smallest cell, at chemical potentials midway between those of the film's equilibria with its two neighbouring solids. In rev-vdW-DF2's tests of this slab with Cl, CO and an adatom, a finer k-mesh than the energies' moved an energy of adsorption by up to 0.02 eV (1.3%), a wider cell (where the site was the same) by 0.03 eV (2.3%), and more held layers by 0.10 eV (7.1%), where the percentages are of those energies' mean size. By rev-vdW-DF2's static energies this ending would take up more Si even at the film's Si-poor limit, so a lone fragment here binds to a face that would probably be partly covered.", "method": "Plane-wave PAW DFT in our DFT code. rev-vdW-DF2 made the structures and vibrations, from starts that learned potentials proposed, and r²SCAN+rVV10, optB88-vdW and RPBE are single points on those structures. optB88-vdW is close kin to rev-vdW-DF2, so their agreement shows little, and RPBE has no dispersion, so it binds large fragments too weakly. A star marks what is adsorbed. Each fragment is alone in its cell on a clean face, where a film that grows is crowded and rough. Energies are electronic, with no zero-point energy unless they say so. The slab is Zr30Si60, with its lowest 50 atoms held, in a cell of 1.53 nm² by 27.5 Å, with a dipole correction. Its k-mesh is 2×2 shifted for structures and 2×2 shifted for energies, which are extrapolated from a Gaussian smearing of 0.2 eV. Each energy had a search for lower electronic states. rev-vdW-DF2's also tested for a magnet, and the other methods have spin only where it found one. Wavenumbers are with the slab held still, so by the reduced mass the stretch of a bond to one of its atoms is too low, by up to about half where that atom is much the lighter. Reactants and products are each at their lowest found, and apart, from runs that aren't among those timed here. Atoms count as bonded within 1.22 times the sum of their covalent radii plus 0.1 Å, and hollows of different stacking aren't told apart.", "search": "The learned potential PET-MAD began 32 scans, and refined the lowest, which it also tried at 24 other places. Another learned potential climbed from 32 copies of the lowest tops. DFT tried 4 of the lowest paths, and a lower one may exist. Moves between sites and conformers are taken to be faster than the step. One calculator jumped between all these structures, which is the likely cause of any warning on its trajectory's energy.", "known_errors": ["Against 15 barriers of small molecules on Ru, Rh, Ir and NiAl, derived from measurements (three are those of functionals that match molecular beams, one of them RPBE), the mean absolute error was 0.41 eV (46% of the mean size) in rev-vdW-DF2, 0.50 (55%) in r²SCAN+rVV10, 0.35 (39%) in optB88-vdW and 0.16 (18%) in RPBE. On average rev-vdW-DF2 put the 7 from the gas 0.56 eV (77%) too low, the 5 splittings on the surface 0.29 eV (31%) too low and the 3 recombinations 0.28 eV (22%) too high. In rev-vdW-DF2, 29 differences between them of over 0.2 eV (0.87 on average) were 58% off, and 86% had the right sign. So rev-vdW-DF2 missed our pass mark (0.2 eV and 25%, with differences under 50% off and 85% right in sign). RPBE met it. Trends between faces are barely tested. No measured case had a halogen, a precursor or a large ligand, or was on Mo or a silicide.", "In all 26 whole reactions that were checked against tabulated enthalpies (of metal halides, carbonyls and RuO₄), all four methods put the way from the gaseous precursor to the film too far uphill, by a mean 1.6 to 1.9 eV a molecule (47% to 57% of the mean size). Their spread doesn't show this error, and how it's shared among the steps is unknown.", "A random 162 steps were searched again on PET-MAD alone, about three times as hard and from another seed. In rev-vdW-DF2 its top was over 0.1 eV lower (about 14% of a typical barrier) in 24, and that much higher in 11. Only 10 of the lower ones were converged saddles that lead to the products, and those were at most 0.5 eV lower.", "As a test of the program alone, VASP made r²SCAN+rVV10 single points on the same structures for 1099 steps of smaller fragments without spin. Its barriers differed from our DFT code's by a mean 0.004 eV (0.6% of their mean size), and by at most 0.03."], "outcome": "The top is a saddle that was converged on DFT's forces, with a negative curvature along its mode. DFT relaxations from its two sides gave the structures before and after it. Those could stop at 0.05 eV/Å, so either may be a shelf and no true minimum.", "top_above_the_reactants_eV": {"rev-vdW-DF2": 1.22, "r²SCAN+rVV10": 1.31, "optB88-vdW": 1.21, "RPBE": 1.32, "range": "0.11 eV, 9% of their mean size (0.10 eV without RPBE)"}, "reaction_energy_eV": {"rev-vdW-DF2": -0.06, "r²SCAN+rVV10": 0.06, "optB88-vdW": 0.01, "RPBE": -0.07, "range": "0.13 eV, of values near zero (0.12 eV without RPBE)", "signs": "differ"}, "rates": {"about": "By transition-state theory, at kT/h over the highest in free energy of the top and the two sides, with no tunnelling, diffusion or count of equivalent paths. Where two fragments meet, a constant is per site, and is to be multiplied by both coverages. The adsorbate's atoms vibrate harmonically on a rigid slab, with imaginary modes and those under 50 cm⁻¹ raised to that, which understates the entropy of what is loosely bound.", "°C": [200, 300, 400], "forward": {"rev-vdW-DF2_zero_point_change_to_the_top_eV": -0.11, "rev-vdW-DF2_prefactor_over_the_top_at_300_°C_per_s": "5.5e+13", "log10_rate_constant_per_s": {"rev-vdW-DF2": [1.9, 4.0, 5.5], "r²SCAN+rVV10": [0.8, 3.2, 4.8], "optB88-vdW": [2.0, 4.1, 5.6], "RPBE": [0.7, 3.1, 4.8], "range": [1.3, 1.0, 0.8], "range_without_RPBE": [1.2, 0.9, 0.8]}}, "backward": {"rev-vdW-DF2_zero_point_change_to_the_top_eV": -0.06, "rev-vdW-DF2_prefactor_over_the_top_at_300_°C_per_s": "9.9e+12", "log10_rate_constant_per_s": {"rev-vdW-DF2": [0.0, 2.3, 3.9], "r²SCAN+rVV10": [0.2, 2.5, 4.1], "optB88-vdW": [0.8, 3.0, 4.5], "RPBE": [-1.3, 1.2, 3.0], "range": [2.1, 1.8, 1.5], "range_without_RPBE": [0.8, 0.7, 0.6]}}}, "in_rev-vdW-DF2": {"apart": {"Zr(cyclo[CCHCHCHCH])(N(CH3)2)3*": "Zr to 2 Si and 1 Zr; N to 1 Si (×2); C to 1 Si and 1 Zr", "Zr(N(CH3)2)3*": "Zr to 4 Si and 2 Zr; N to 1 Si (×2)", "cyclo[CCHCHCHCH]*": "C to 1 Si and 1 Zr; C to 1 Zr (×4)"}, "along_the_path": {"before": {"eV_against_the_top_on_the_structures_mesh": -0.57, "parting_Zr1–C29_Å": 2.32, "bonded": "Zr to 3 Si and 1 Zr; N to 1 Si (×2); C to 1 Si"}, "top": {"eV_against_the_top_on_the_structures_mesh": 0.0, "parting_Zr1–C29_Å": 3.37, "bonded": "Zr to 4 Si and 1 Zr; N to 1 Si (×2); C to 1 Si; C to 1 Zr"}, "after": {"eV_against_the_top_on_the_structures_mesh": -0.23, "parting_Zr1–C29_Å": 4.36, "bonded": "Zr to 3 Si and 1 Zr; N to 1 Si (×2); C to 1 Si and 1 Zr; C to 1 Zr"}}, "at_the_top": {"bonds_to_the_slab_Å": {"Zr1–Si(s)": [2.84, 3.08, 3.1, 3.27], "Zr1–Zr(s)": [3.03], "N6–Si(s)": [1.89], "N15–Si(s)": [1.92], "C29–Si(s)": [1.87], "C30–Zr(s)": [2.59]}, "own_bonds_Å": {"Zr1–N6": 2.48, "C2–N6": 1.48, "N6–C7": 1.49, "Zr1–N15": 2.35, "C11–N15": 1.47, "N15–C16": 1.49, "Zr1–C20": 2.69, "Zr1–N24": 2.03, "C20–N24": 1.45, "N24–C25": 1.44, "C29–C30": 1.45, "C30–C32": 1.41, "C32–C34": 1.41, "C29–C36": 1.44, "C34–C36": 1.4}, "bader_charge_e": -1.49, "bader_charges_e": {"Zr1": 1.79, "C2": 0.29, "N6": -1.38, "C7": 0.27, "C11": 0.3, "N15": -1.37, "C16": 0.29, "C20": 0.31, "N24": -1.11, "C25": 0.35, "C29": -0.91, "C30": -0.24, "C32": -0.06, "C34": -0.06, "C36": -0.07}, "work_function_eV": {"clean": 4.93, "with_it": 3.66}, "d_band_centre_of_the_bonded_atoms_when_clean_eV": 1.3, "largest_move_of_a_slab_atom_Å": 0.28, "wavenumbers_cm-1": "75i 46 54 62 69 94 99 101 111 118 126 140 164 176 188 191 197 220 228 244 249 254 255 269 280 285 289 305 311 325 348 422 440 467 503 508 568 591 645 714 794 817 853 861 874 881 891 987 997 1013 1034 1043 1047 1051 1069 1071 1074 1097 1103 1125 1128 1139 1144 1154 1176 1195 1226 1267 1314 1371 1375 1384 1389 1398 1404 1407 1409 1418 1419 1422 1423 1424 1427 1433 1436 1439 1443 1450 1475 2750 2854 2868 2874 2885 2887 2894 2896 2901 2942 2953 2954 2960 2965 2994 2995 3012 3040 3099 3115 3129 3197", "structure_Å": "Zr1 0.00 0.00 1.55; C2 0.86 3.49 1.88; H3 1.77 3.54 1.26; H4 0.39 4.49 1.87; H5 1.20 3.27 2.91; N6 -0.08 2.47 1.39; C7 -1.40 2.81 2.01; H8 -1.31 2.74 3.10; H9 -1.69 3.84 1.73; H10 -2.18 2.12 1.68; C11 1.68 -2.72 2.54; H12 2.51 -2.44 1.87; H13 1.70 -3.82 2.65; H14 1.86 -2.26 3.52; N15 0.40 -2.27 1.96; C16 -0.70 -2.89 2.74; H17 -0.64 -3.99 2.69; H18 -0.64 -2.57 3.80; H19 -1.68 -2.59 2.34; C20 -0.08 0.32 4.22; H21 -0.02 -0.49 4.98; H22 0.94 0.35 3.74; H23 -0.19 1.28 4.75; N24 -1.12 0.10 3.23; C25 -2.45 0.06 3.79; H26 -2.71 1.00 4.31; H27 -2.56 -0.76 4.53; H28 -3.19 -0.11 2.99; C29 3.33 0.33 1.18; C30 3.68 1.69 1.53; H31 3.12 2.57 1.25; C32 4.65 1.67 2.56; H33 5.08 2.56 3.04; C34 4.94 0.33 2.86; H35 5.67 -0.02 3.58; C36 4.17 -0.49 2.03; H37 4.26 -1.57 1.97; Zr(s) -0.02 -0.34 -1.46; Si(s) -0.14 2.31 -0.49; Si(s) 2.58 -0.19 -0.45; Si(s) -2.43 -0.34 0.12; Si(s) 0.21 -2.74 0.11; Zr(s) 4.53 1.99 -0.90"}}, "notes": ["Whatever has over nine atoms other than H is in a wider cell than the rest. Each energy is taken against its own cell's clean slab."], "run_times": ["a search for a fragment's poses with the learned potential PET-MAD (127 atoms): 1,646 s on 16 vCPUs (AMD EPYC).", "a search for a step's saddles with the learned potential PET-MAD (127 atoms): 1,701 s on 16 vCPUs (Intel Xeon).", "rev-vdW-DF2 search for a saddle and its ends in our DFT code, with the learned potential PET-MAD choosing the steps, 2 runs (127 atoms): 707 to 2,036 s each on 16 vCPUs (AMD EPYC, Intel Xeon).", "rev-vdW-DF2 relaxation of a slab in our DFT code (90 atoms): 52 s on 16 vCPUs (AMD EPYC).", "rev-vdW-DF2 single point on a slab in our DFT code, with a search for lower electronic states, 3 runs (90 to 127 atoms): 38 to 413 s each on 16 vCPUs (AMD EPYC, Intel Xeon).", "r²SCAN+rVV10 single point on a slab in our DFT code, with a search for lower electronic states, 2 runs (90 to 127 atoms): 129 to 233 s each on 16 vCPUs (AMD EPYC, Intel Xeon).", "optB88-vdW single point on a slab in our DFT code, with a search for lower electronic states, 2 runs (90 to 127 atoms): 35 to 42 s each on 16 vCPUs (AMD EPYC, Intel Xeon).", "RPBE single point on a slab in our DFT code, with a search for lower electronic states, 2 runs (90 to 127 atoms): 39 to 55 s each on 16 vCPUs (AMD EPYC, Intel Xeon).", "searches for saddles and their ends with a learned potential, and not DFT (127 atoms): 37 s on one shared H100.", "rev-vdW-DF2 force constants of an adsorbate by finite differences in our DFT code, 7 runs (127 atoms): 607 to 1,979 s each on 16 vCPUs (AMD EPYC, Intel Xeon)."]}